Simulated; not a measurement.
{"formula": "SrScPt2Al", "space_group": "I-4m2", "property": "Bader charges", "method": {"name": "r²SCAN, with Bader's analysis of the density", "program": "our DFT code", "known_error": "In our tests on over 100 crystals, our DFT code's and VASP's mean charges of an element differed by 0.01 e in the median, and by about 0.3 e at most, in perchlorates, where our DFT code's match a calculation with all the electrons."}, "notes": ["A Bader charge is not an oxidation state: in a salt it's usually smaller, and in an alloy it also counts how the atoms share the space.", "Our own script averages the atoms' charges, and gives any maximum of the density on a bond between two like atoms of a non-metal or metalloid to those atoms.", "Electrons between the atoms, as in an electride, count as an atom's unless the density has a maximum there.", "The values leave out spin–orbit coupling."], "values": {"mean_charges_e": {"Sr": 1.39, "Sc": 1.57, "Pt": -2.25, "Al": 1.55}, "mean_basin_volumes_Å3": {"Sr": 18.5, "Sc": 11.2, "Pt": 33.6, "Al": 9.9}}, "structure": {"cell": {"a": 4.272, "c": 11.72}, "sites": [["Sr", "2a", 0, 0, 0], ["Sc", "2c", 0, 0.5, 0.25], ["Pt", "4e", 0, 0, 0.3827], ["Al", "2d", 0, 0.5, 0.75]], "relaxed_in": "r²SCAN", "starting_structure": "a calculated one from the Open Quantum Materials Database"}, "ground_state": {"method": "r²SCAN", "program": "our DFT code", "energy_above_hull_meV_per_atom": 33, "magnetic_order": "none"}, "run_times": {"this_property": ["Our DFT code, r²SCAN single point with Bader charges (5 atoms, 864 k-points): 17 s on 4 vCPUs (AMD EPYC)."]}}